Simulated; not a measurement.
{"formula": "Ca8IrIn2", "space_group": "C2/m", "property": "optical response and colour of a metal", "method": {"name": "r²SCAN", "program": "dft", "known_error": "In our tests on 21 metals, its reflectance near 633 nm missed the measured one by 4 percentage points in the median, but by 19 to 28 in copper, TiN and AuAl₂, and in an earlier test by 38 in VN."}, "notes": ["The spectrum is that of independent particles, without local fields or spin–orbit coupling. The free electrons' damping isn't calculated, but taken as 0.1 eV. The transitions between bands are smeared by 0.1 eV, and their lifetimes, which would smooth peaks and dips, are left out.", "A reflectance is a flat surface's at normal incidence, and the colour is that of its mirror reflection in daylight. They and ε are means over polarisations. The film is free-standing and has that mean ε, and the sunlight is AM1.5G. The sphere is far smaller than the wavelength, and a value for a range is a mean over photon energy.", "The lowest plasmon is taken as the first energy at which ε₁ rises through zero with an ε₂ under 2, or under 5 if that zero is sharp. The strongest peak of energy loss can lie far higher. Over 8 eV ε₁ often grazes zero, so the plasmon can be many eV wide, and another zero could have counted. Its energy hasn't been tested against measurement."], "values": {"unscreened_plasma_energy_of_free_electrons_eV": 2.04, "least_unscreened_plasma_energy_over_polarisations_eV": 1.8, "polarisation_of_plasmon_and_onset": "in the direction in which the crystal conducts best", "lowest_plasmon_eV": 10.21, "interband_onset_eV": null, "reflectance_percent": {"450 nm": 51, "550 nm": 54, "633 nm": 57, "650 nm": 57}, "permittivity_at_633_nm": {"ε1": -4.9, "ε2": 15}, "interband_ε2": {"0.5 eV": 37, "0.75 eV": 30, "1 eV": 26, "1.25 eV": 21, "1.5 eV": 21, "2 eV": 14, "3 eV": 6.3, "5 eV": 3.8}, "plasmonic_quality_−ε1/ε2_at_633_nm": 0.33, "colour_CIELAB": {"L*": 79, "a*": -1, "b*": 3, "C*": 4}, "sunlight_absorbed_by_an_opaque_piece_percent": 45, "daylight_through_a_10_nm_film_percent": 34, "width_of_hyperbolic_range_eV": 0.0, "absorption_of_a_small_sphere_in_water_um2_per_um3": {"400 to 700 nm": 29, "700 to 1350 nm": 6.4}, "mean_interband_ε2_from_800_to_2500_nm": 26}, "structure": {"cell": {"a": 18.532, "b": 5.435, "c": 7.21, "beta": 109.68}, "sites": [["Ca", "4i", 0.0946, 0, 0.4101], ["Ca", "4i", 0.1475, 0, 0.9459], ["Ca", "4i", 0.2922, 0, 0.7155], ["Ca", "4i", 0.4804, 0, 0.2046], ["Ir", "2a", 0, 0, 0], ["In", "4i", 0.3215, 0, 0.2991]], "relaxed_in": "r²SCAN", "starting_structure": "a calculated one from the Alexandria database"}, "ground_state": {"method": "r²SCAN", "program": "dft", "energy_above_hull_meV_per_atom": 41, "magnetic_order": "none"}, "notes_on_the_results": {"notes": ["The free electrons' plasma energy is 2.04 eV (2.2 along b, 2.1 at 44° from a and 1.8 at 24° from c). The plasmon is given for light polarised in the direction in which the crystal conducts best. That polarisation's ε₁ first rises through zero at 0.76 eV, but with an ε₂ of 24 that is too damped to count as a plasmon. The lowest zero that is sharp, or has little loss, is the plasmon at 10.21 eV.", "For light polarised in the direction in which the crystal conducts best, the ε₂ of the transitions between bands is already over 1 at 0.3 eV, the lowest energy that is looked at, so no onset is given. A clear window, in which it stays under 1 just above the plasmon, is looked for only where the plasmon lies under 5 eV.", "At 633 nm, depending on the polarisation, the reflectance runs from 53 to 62%, a contrast of 9 points.", "The absorption of a small sphere of it in water has no strong, clear peak between 0.5 and 5 eV, but rises to 96 μm² per μm³ by 5 eV. The sphere's plasmon needs ε₁ near −3.5 and a small ε₂.", "From 0.38 eV to 1.11 eV, ε₁ is negative for one polarisation and positive for another, and that is the widest of several such stretches. But to count as hyperbolic it has to be larger in size than ε₂ in both, and no such range is 0.05 eV wide. Within that stretch it comes nearest at 0.60 eV, where ε is −8.6 + 30i along b and 10 + 39i nearly perpendicular to the bc plane."]}, "run_times": {"this_property": ["r²SCAN single point with independent-particle optics (11 atoms, 200 k-points, 100-point k-mesh for the optics, 200 bands, k·p interpolation between the k-points): 54 s on 16 vCPUs (AMD EPYC)."]}}